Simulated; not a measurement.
{"formula": "SnF4", "space_group": "I4/mmm", "property": "Seebeck coefficient against doping and temperature", "of": {"carriers": "holes"}, "method": {"name": "Boltzmann equation at a constant relaxation time, on r²SCAN's bands with spin–orbit coupling and without rVV10", "program": "The DFT code and BoltzTraP2 26.3.1"}, "notes": ["BoltzTraP2 interpolated the bands from 184 k-points that symmetry leaves distinct, and misses further points near the edges by about 1 meV.", "Each mass is that of one parabolic band with as many holes and the same conductivity or Seebeck coefficient.", "The values without an axis are for grains of all orientations side by side.", "While one sign of carrier conducts, the coefficient depends on how the relaxation time changes with energy, and not on its length. The second set of values has scattering in proportion to the density of states, which in doped crystals missed measurements by more, nearly always falling short, and sometimes had the wrong sign.", "Doping only moves the Fermi level in the static crystal's bands, which is crude at 10²¹ per cm³. Phonon drag and polarons are left out, and whether the crystal can be so doped or so heated isn't calculated.", "The remaining notes are on the crystal's structure and ground state.", "The gap of a halide in r²SCAN+rVV10 is typically 25 to 35% too narrow, by our tests."], "caution": "Some of these results are doubtful; see the notes after them.", "values": {"net_doping_per_cm3": [1e+18, 1e+19, 1e+20, 1e+21], "seebeck_coefficient_microvolt_per_K": {"300 K": [776, 578, 381, 197], "600 K": [880, 682, 484, 290], "900 K": [927, 729, 530, 334]}, "seebeck_coefficient_with_scattering_by_density_of_states_microvolt_per_K": {"300 K": [703, 505, 309, 128], "600 K": [813, 615, 417, 226], "900 K": [884, 686, 488, 294]}, "seebeck_coefficient_by_axis_microvolt_per_K": {"a": {"300 K": [778, 580, 383, 198], "600 K": [883, 684, 486, 292], "900 K": [930, 732, 533, 336]}, "c": {"300 K": [769, 571, 374, 190], "600 K": [864, 666, 468, 273], "900 K": [908, 710, 511, 314]}}, "conductivity_over_relaxation_time_1e18_per_ohm_m_s": {"300 K": [0.0073, 0.073, 0.72, 6.8], "600 K": [0.0055, 0.055, 0.55, 5.4], "900 K": [0.0047, 0.047, 0.46, 4.6]}, "conductivity_over_relaxation_time_by_axis_1e18_per_ohm_m_s": {"a": {"300 K": [0.0092, 0.092, 0.92, 8.7], "600 K": [0.0071, 0.071, 0.71, 6.9], "900 K": [0.0061, 0.061, 0.61, 6.0]}, "c": {"300 K": [0.0034, 0.034, 0.33, 3.1], "600 K": [0.0024, 0.024, 0.23, 2.2], "900 K": [0.0018, 0.018, 0.18, 1.8]}}, "fermi_level_below_the_valence_band_top_eV": {"300 K": [-0.17, -0.11, -0.05, 0.02], "600 K": [-0.4, -0.28, -0.16, -0.04], "900 K": [-0.66, -0.48, -0.3, -0.12]}, "conductivity_mass_in_electron_masses": {"300 K": [3.9, 3.9, 3.9, 4.1], "600 K": [5.1, 5.1, 5.1, 5.3], "900 K": [6.1, 6.1, 6.1, 6.2]}, "seebeck_mass_in_electron_masses": {"300 K": [8.9, 9.0, 9.0, 9.3], "600 K": [10, 10, 10, 10], "900 K": [9.6, 9.6, 9.6, 9.5]}, "highest_power_factor_over_relaxation_time_1e10_W_per_m_K2_s": {"300 K": 26, "600 K": 45, "900 K": 51}, "doping_at_that_power_factor_per_cm3": {"300 K": 1e+21, "600 K": 1e+21, "900 K": 1e+21}, "seebeck_coefficient_at_that_power_factor_microvolt_per_K": {"300 K": 197, "600 K": 290, "900 K": 334}, "gap_of_these_bands_eV": 4.23}, "structure": {"cell": {"a": 4.062, "c": 7.67}, "sites": [["Sn", "2a", 0, 0, 0], ["F", "4c", 0, 0.5, 0], ["F", "4e", 0, 0, 0.2462]], "relaxed_in": "r²SCAN+rVV10", "starting_structure": "a measured one from the Crystallography Open Database"}, "ground_state": {"method": "r²SCAN+rVV10", "program": "dft", "energy_above_hull_meV_per_atom": 0, "magnetic_order": "none"}, "notes_on_the_results": {"notes": ["The bands have a gap of 4.23 eV, against a gap of 4.23 eV without spin–orbit coupling.", "Within 0.3 eV of their top, the valence bands have maxima at the zone-boundary point k = (0.5, 0.5, 0) (2 valleys) and at the zone-boundary point k = (0, 0, 1) (one valley, 0.17 eV lower). Here k is in the reciprocal axes of the conventional cell. Valleys with a barrier of under 15 meV between them count as one.", "The highest power factor is sought among the dopings of 10¹⁷ to 10²¹ per cm³ that give the coefficient the carriers' own sign, and leave the Fermi level within 0.5 eV of the gap. At 300, 600 and 900 K it is still rising at one of those limits.", "The remaining notes are on the crystal's structure and ground state.", "Learned potentials relaxed some other structures of this formula and put them higher, and DFT didn't calculate them, so one may still be lower."], "on_the_method": {"known_error": "In our only tests with gaps over 1 eV in r²SCAN, on three oxides and TiCoSb, whose gaps reach 2.2 eV, it fell short of all 14 measured coefficients, typically by a third."}}, "run_times": {"this_property": ["r²SCAN single point, 2 runs (5 atoms): 4 s (128 k-points) and 6 s (600 k-points) on 4 vCPUs (AMD EPYC).", "r²SCAN single point with band energies, 2 runs (5 atoms, 128 k-points): 5 s (bands at 7 k-points) and 7 s (bands at 90 k-points) on 4 vCPUs (AMD EPYC).", "r²SCAN+SOC single point with band energies, 2 runs (5 atoms, 128 k-points): 7 s (bands at 19 k-points) and 11 s (bands at 66 k-points) on 4 vCPUs (AMD EPYC).", "r²SCAN+SOC single point with band energies (5 atoms, 128 k-points, bands at 139 k-points): 7 s on 16 vCPUs (AMD EPYC).", "BoltzTraP2, band interpolation and Boltzmann transport (5 atoms, 6 bands, 184 irreducible k-points): 8 s on 4 vCPUs (AMD EPYC).", "BoltzTraP2, band interpolation and search for valleys (5 atoms, 6 bands, 184 irreducible k-points): 4 s on 4 vCPUs (AMD EPYC).", "Together these used 5.3 vCPU-minutes."]}}